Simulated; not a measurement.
{"formula": "CaZn2TeO6", "space_group": "R3", "property": "second-order optical susceptibility", "method": {"name": "r²SCAN perturbation theory to third order, for the electrons at low frequency with the ions held", "program": "The DFT code, with our own scripts for the figures over directions", "known_error": "In our tests on 17 crystals with gaps over 1.5 eV in r²SCAN, a main entry was typically 15% from the one measured with infrared light and at worst 3 times it, in NaNO₂, and small entries were far rougher."}, "notes": ["The response has local fields but no excitons, and keeps r²SCAN's own gap, which is about 2.7 eV on its k-mesh, though a mesh can miss the band edges.", "d is half of χ⁽²⁾, in Voigt's notation with x along a and z along c. Symmetry, and Kleinman's at low frequency, gives the entries that aren't listed, and all change sign in the inverted crystal.", "A powder's d is Kurtz and Perry's root mean square over orientations, which ignores phase matching. The largest d is a size, without its sign.", "r²SCAN can make the gap of an oxide of Zn far too narrow and the electrons' response too large, as in our tests it made ZnO's d₃₃ three times what Zu et al. (arXiv:2304.14532) measured.", "The values leave out spin–orbit coupling.", "The remaining notes are on the crystal's structure and ground state.", "The gap in r²SCAN is typically 20 to 30% too narrow, by our tests."], "values": {"powder_d_pm_per_V": 1.61, "largest_d_with_pump_and_harmonic_polarised_alike_pm_per_V": 2.3, "light_polarised_for_that_d": "at θ = 60° from z and φ = 58° from x", "d_pm_per_V": {"d31": -1.4, "d11": 1.02, "d33": -0.46, "d22": 0.12}, "refractive_indices_for_light_polarised": {"across c": 1.966, "along c": 1.925}, "miller_ratio_pm_per_V": 0.072}, "structure": {"cell": {"a": 5.33, "c": 14.398}, "sites": [["Ca", "3a", 0, 0, 0], ["Zn", "3a", 0, 0, 0.217], ["Zn", "3a", 0, 0, 0.7251], ["Te", "3a", 0, 0, 0.5113], ["O", "9b", 0.0284, 0.3514, 0.1081], ["O", "9b", 0.0636, 0.6894, 0.2626]], "relaxed_in": "r²SCAN", "starting_structure": "a calculated one from the Alexandria database"}, "ground_state": {"method": "r²SCAN", "program": "dft", "energy_above_hull_meV_per_atom": 67, "magnetic_order": "none"}, "notes_on_the_results": {"notes": ["Miller's ratio is the powder's d over the cube of the mean linear susceptibility. The run bounds its own numerical error at 0.01 pm/V in an entry of d."]}, "run_times": {"this_property": ["r²SCAN DFPT Raman tensors and χ⁽²⁾ with their ground state (10 atoms, 5×5×5 k-mesh, further k-points of its own for the field's response): 21 s on 16 vCPUs (AMD EPYC)."]}}